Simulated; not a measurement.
{"material": "Na(110) on NiGe(011) (MnP structure)", "family": "metal films on silicides and a germanide", "design": {"metal": "Na(110)", "substrate": "NiGe(011)"}, "interface": "Na(110) on NiGe(011) (MnP structure)", "metal_structure": "bcc", "model": "A clean film on a clean face, at 0 K. It is strained to a common cell with at least six of its atoms to a layer, and never to a smaller one or a multiple of that, even where the two lattices match, so it usually meets the face at many different sites. The work of adhesion is the work to part them, or twice the metal's surface energy if that is less. The contact angle follows from it by the Young–Dupré equation.", "method": "r²SCAN+rVV10 with PAW at 450 eV, in the DFT code. The learned potential PET-MAD searched for the face's reconstruction and the film's placing, and DFT relaxed the lowest that it found, with the ceramic's lower half held and the film's outer layers rigid. There is no dipole correction. Each material's crystal and surface energy, and an insulator's band edges, were calculated once beforehand, and aren't among this design's timed runs.", "check_against_measurements": {"summary": "No measurement of wetting was found for these crystals, so the values are unchecked. On insulating oxides and halides, the same method's changes were 0.73 J/m² off, against 0.84 for predicting none.", "properties": {}}, "known_limit": "The work to part is the strained film's, while the metal's surface energy is the unstrained one. The contact angle, the cap on the work of adhesion and any interface energy therefore mix the two, and may be biased where the strain changes the film's area by over 5%, as it does in this cell. The size of that bias wasn't calculated.", "caution": "Some of these results are doubtful; see the notes after them.", "work_of_adhesion_J_per_m2": 0.53, "work_to_part_J_per_m2": 1.5, "work_to_part_before_sides_relax_J_per_m2": 1.67, "work_to_part_by_PET_MAD_J_per_m2": 1.29, "given_back_as_sides_relax_J_per_m2": {"film": 0.14, "ceramic": 0.03}, "contact_angle_degrees": 0, "metal_surface_energy_J_per_m2": 0.26, "ceramic_surface_energy_mean_of_both_faces_J_per_m2": 1.6, "first_layer_above_highest_ceramic_atom_angstrom": 1.73, "first_layer_to_nearest_ceramic_atom": {"Na–Ge": {"least_angstrom": 2.89, "mean_angstrom": 3.0, "film_atoms": 9, "film_atoms_near_the_least": 9, "near_means_within_angstrom": 0.35}, "Na–Ni": {"least_angstrom": 2.75, "mean_angstrom": 3.06, "film_atoms": 9, "film_atoms_near_the_least": 6, "near_means_within_angstrom": 0.35}}, "in_the_top_angstrom_of_a_cell_of_the_bare_face": "2 Ge and 2 Ni", "area_angstrom2": 106.9, "film_principal_strains": [-0.0042, -0.0476], "angle_as_laid_between_film_shortest_in_plane_bond_and_face_shortest_repeat_degrees": 11.9, "k_mesh": [4, 2, 1], "crystals": ["NiGe is indexed in Pnma, with a = 5.301 Å, b = 3.433 Å, c = 5.782 Å, as DFT relaxed it. It started from the Crystallography Open Database's entry 9008935, which PET-MAD relaxed first."], "structure_relaxed_by_PET_MAD": {"cell_angstrom": [[0.0, 6.724, 0.0], [-15.902, 0.0, 0.0], [0.0, 0.0, 29.955]], "elements": ["Ge", "Ge", "Ge", "Ge", "Ge", "Ge", "Ni", "Ni", "Ni", "Ni", "Ni", "Ni", "Ni", "Ni", "Ni", "Ni", "Ni", "Ni", "Ge", "Ge", "Ge", "Ge", "Ge", "Ge", "Ge", "Ge", "Ge", "Ge", "Ge", "Ge", "Ni", "Ni", "Ni", "Ni", "Ni", "Ni", "Ni", "Ni", "Ni", "Ni", "Ni", "Ni", "Ge", "Ge", "Ge", "Ge", "Ge", "Ge", "Ge", "Ge", "Ge", "Ge", "Ge", "Ge", "Ni", "Ni", "Ni", "Ni", "Ni", "Ni", "Ni", "Ni", "Ni", "Ni", "Ni", "Ni", "Ge", "Ge", "Ge", "Ge", "Ge", "Ge", "Na", "Na", "Na", "Na", "Na", "Na", "Na", "Na", "Na", "Na", "Na", "Na", "Na", "Na", "Na", "Na", "Na", "Na", "Na", "Na", "Na", "Na", "Na", "Na", "Na", "Na", "Na", "Na", "Na", "Na", "Na", "Na", "Na", "Na", "Na", "Na"], "positions_angstrom": [[-6.244, 6.198, 5.501], [-0.943, 6.198, 5.501], [-11.545, 6.198, 5.501], [-7.008, 2.836, 5.5], [-1.707, 2.836, 5.5], [-12.309, 2.836, 5.5], [-10.631, 1.479, 6.398], [-5.33, 1.479, 6.398], [-0.029, 1.479, 6.398], [-7.922, 4.841, 6.398], [-2.621, 4.841, 6.398], [-13.223, 4.841, 6.398], [-5.375, 4.187, 6.594], [-0.074, 4.187, 6.594], [-10.676, 4.187, 6.594], [-7.877, 0.824, 6.593], [-2.576, 0.824, 6.593], [-13.178, 0.824, 6.593], [-9.602, 6.178, 7.316], [-4.301, 6.178, 7.316], [-14.902, 6.178, 7.316], [-8.951, 2.815, 7.316], [-3.65, 2.815, 7.316], [-14.252, 2.815, 7.316], [-6.336, 1.02, 8.42], [-1.036, 1.02, 8.42], [-11.637, 1.02, 8.42], [-6.916, 4.382, 8.421], [-1.615, 4.382, 8.421], [-12.217, 4.382, 8.421], [-10.573, 2.991, 9.187], [-5.272, 2.991, 9.187], [-15.874, 2.991, 9.187], [-7.98, 6.353, 9.187], [-2.679, 6.353, 9.187], [-13.281, 6.353, 9.187], [-5.34, 5.822, 9.528], [-0.039, 5.82, 9.526], [-10.647, 5.836, 9.532], [-7.912, 2.461, 9.53], [-2.607, 2.472, 9.521], [-13.214, 2.453, 9.53], [-9.536, 1.045, 10.337], [-4.248, 1.055, 10.252], [-14.856, 1.04, 10.32], [-9.009, 4.417, 10.267], [-3.72, 4.405, 10.332], [-14.29, 4.411, 10.282], [-6.27, 2.611, 11.408], [-0.994, 2.608, 11.412], [-11.588, 2.602, 11.424], [-6.966, 5.976, 11.408], [-1.676, 5.966, 11.409], [-12.264, 5.988, 11.426], [-10.51, 4.606, 12.108], [-5.24, 4.615, 12.192], [-15.826, 4.605, 12.076], [-7.998, 1.253, 12.176], [-2.745, 1.243, 12.082], [-13.35, 1.252, 12.15], [-5.252, 0.575, 12.262], [-15.896, 0.586, 12.361], [-10.554, 0.581, 12.377], [-7.971, 3.944, 12.264], [-2.694, 3.933, 12.359], [-13.294, 3.947, 12.332], [-9.605, 2.631, 13.32], [-4.391, 2.592, 13.316], [-14.989, 2.638, 13.342], [-8.861, 5.949, 13.316], [-3.592, 5.987, 13.315], [-14.232, 5.957, 13.314], [-14.761, 7.566, 15.73], [-11.659, 5.358, 14.618], [-12.188, 8.926, 14.587], [-17.869, 8.208, 14.77], [-16.76, 4.839, 14.718], [-21.98, 7.255, 14.904], [-19.982, 11.034, 15.659], [-25.244, 7.546, 15.719], [-23.284, 10.595, 15.021], [-13.846, 10.698, 17.841], [-12.046, 7.66, 18.419], [-10.286, 4.602, 18.204], [-17.326, 9.864, 18.35], [-15.678, 6.804, 18.79], [-20.914, 9.124, 18.423], [-19.064, 6.231, 18.375], [-24.302, 8.498, 18.734], [-22.642, 5.466, 18.402], [-14.703, 8.769, 21.479], [-12.936, 5.78, 21.479], [-11.169, 9.516, 21.479], [-18.237, 8.022, 21.479], [-16.47, 5.033, 21.479], [-21.771, 7.275, 21.479], [-20.004, 11.01, 21.479], [-25.304, 6.527, 21.479], [-23.538, 10.263, 21.479], [-13.819, 10.637, 24.455], [-12.052, 7.648, 24.455], [-10.286, 4.66, 24.455], [-17.353, 9.89, 24.455], [-15.586, 6.901, 24.455], [-20.887, 9.142, 24.455], [-19.12, 6.154, 24.455], [-24.421, 8.395, 24.455], [-22.654, 5.407, 24.455]]}, "structure_relaxed_by_DFT": {"cell_angstrom": [[0.0, 6.724, 0.0], [-15.902, 0.0, 0.0], [0.0, 0.0, 29.955]], "elements": ["Ge", "Ge", "Ge", "Ge", "Ge", "Ge", "Ni", "Ni", "Ni", "Ni", "Ni", "Ni", "Ni", "Ni", "Ni", "Ni", "Ni", "Ni", "Ge", "Ge", "Ge", "Ge", "Ge", "Ge", "Ge", "Ge", "Ge", "Ge", "Ge", "Ge", "Ni", "Ni", "Ni", "Ni", "Ni", "Ni", "Ni", "Ni", "Ni", "Ni", "Ni", "Ni", "Ge", "Ge", "Ge", "Ge", "Ge", "Ge", "Ge", "Ge", "Ge", "Ge", "Ge", "Ge", "Ni", "Ni", "Ni", "Ni", "Ni", "Ni", "Ni", "Ni", "Ni", "Ni", "Ni", "Ni", "Ge", "Ge", "Ge", "Ge", "Ge", "Ge", "Na", "Na", "Na", "Na", "Na", "Na", "Na", "Na", "Na", "Na", "Na", "Na", "Na", "Na", "Na", "Na", "Na", "Na", "Na", "Na", "Na", "Na", "Na", "Na", "Na", "Na", "Na", "Na", "Na", "Na", "Na", "Na", "Na", "Na", "Na", "Na"], "positions_angstrom": [[-6.244, 6.198, 5.501], [-0.943, 6.198, 5.501], [-11.545, 6.198, 5.501], [-7.008, 2.836, 5.5], [-1.707, 2.836, 5.5], [-12.309, 2.836, 5.5], [-10.631, 1.479, 6.398], [-5.33, 1.479, 6.398], [-0.029, 1.479, 6.398], [-7.922, 4.841, 6.398], [-2.621, 4.841, 6.398], [-13.223, 4.841, 6.398], [-5.375, 4.187, 6.594], [-0.074, 4.187, 6.594], [-10.676, 4.187, 6.594], [-7.877, 0.824, 6.593], [-2.576, 0.824, 6.593], [-13.178, 0.824, 6.593], [-9.602, 6.178, 7.316], [-4.301, 6.178, 7.316], [-14.902, 6.178, 7.316], [-8.951, 2.815, 7.316], [-3.65, 2.815, 7.316], [-14.252, 2.815, 7.316], [-6.336, 1.02, 8.42], [-1.036, 1.02, 8.42], [-11.637, 1.02, 8.42], [-6.916, 4.382, 8.421], [-1.615, 4.382, 8.421], [-12.217, 4.382, 8.421], [-10.573, 2.991, 9.187], [-5.272, 2.991, 9.187], [-15.874, 2.991, 9.187], [-7.98, 6.353, 9.187], [-2.679, 6.353, 9.187], [-13.281, 6.353, 9.187], [-5.342, 5.804, 9.51], [-0.039, 5.802, 9.505], [-10.647, 5.818, 9.511], [-7.912, 2.445, 9.514], [-2.609, 2.454, 9.502], [-13.215, 2.434, 9.51], [-9.538, 1.032, 10.332], [-4.256, 1.042, 10.239], [-14.862, 1.029, 10.311], [-9.006, 4.404, 10.26], [-3.717, 4.393, 10.328], [-14.282, 4.397, 10.272], [-6.273, 2.61, 11.404], [-1.004, 2.596, 11.409], [-11.591, 2.589, 11.411], [-6.968, 5.966, 11.407], [-1.671, 5.949, 11.405], [-12.257, 5.981, 11.419], [-10.527, 4.587, 12.098], [-5.244, 4.605, 12.191], [-15.832, 4.58, 12.058], [-7.991, 1.239, 12.169], [-2.739, 1.22, 12.06], [-13.343, 1.235, 12.139], [-5.26, 0.571, 12.242], [-15.901, 0.581, 12.341], [-10.558, 0.584, 12.366], [-7.97, 3.947, 12.254], [-2.695, 3.929, 12.353], [-13.281, 3.945, 12.312], [-9.593, 2.63, 13.287], [-4.378, 2.564, 13.283], [-14.974, 2.63, 13.31], [-8.884, 5.934, 13.299], [-3.603, 5.988, 13.295], [-14.248, 5.938, 13.269], [-14.733, 7.547, 15.688], [-11.67, 5.409, 14.604], [-12.173, 8.98, 14.546], [-17.809, 8.238, 14.707], [-16.761, 4.864, 14.683], [-22.011, 7.216, 14.856], [-19.951, 11.004, 15.618], [-25.26, 7.595, 15.678], [-23.247, 10.576, 14.989], [-13.868, 10.722, 17.72], [-12.061, 7.676, 18.386], [-10.258, 4.612, 18.127], [-17.324, 9.873, 18.334], [-15.632, 6.828, 18.766], [-20.944, 9.101, 18.352], [-19.025, 6.257, 18.304], [-24.341, 8.465, 18.726], [-22.625, 5.46, 18.376], [-14.701, 8.772, 21.45], [-12.934, 5.784, 21.45], [-11.167, 9.519, 21.45], [-18.235, 8.025, 21.45], [-16.468, 5.036, 21.45], [-21.769, 7.278, 21.45], [-20.002, 11.014, 21.45], [-25.302, 6.531, 21.45], [-23.536, 10.266, 21.45], [-13.817, 10.64, 24.426], [-12.05, 7.651, 24.426], [-10.284, 4.663, 24.426], [-17.351, 9.893, 24.426], [-15.584, 6.904, 24.426], [-20.885, 9.146, 24.426], [-19.118, 6.157, 24.426], [-24.419, 8.398, 24.426], [-22.652, 5.41, 24.426]]}, "work_of_adhesion_is_capped": "The calculated work to part is larger than the metal's own work of cohesion, so the work of adhesion is the latter. The work to part is the interface's, and a margin of under about 0.1 J/m² doesn't settle which would break first.", "notes_on_the_results": {"warnings": ["The first layer's atoms have moved sideways against one another by 0.8 Å in rms, so that layer has turned or rearranged under the rest of the film, and the results are for that structure. In PET-MAD this placing takes 1.29 J/m² to part, against a median of 1.29 for all 16."]}, "run_times": ["search of a film's placings with PET-MAD (108 atoms): 69 s on 16 vCPUs (AMD EPYC).", "r²SCAN+rVV10 relaxation of a slab, 5 runs (36 to 108 atoms): 27 to 510 s each on 16 vCPUs (AMD EPYC, Intel Xeon)."]}